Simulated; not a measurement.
{"formula": "Ba2YNpS6", "space_group": "P2_1/c", "property": "magnetic ordering temperature, exchange couplings and magnons", "method": {"name": "r²SCAN+rVV10 fit to collinear orders' energies, with a classical Monte Carlo", "program": "The DFT code and UppASD 6.0.2", "known_error": "Our tests had too few crystals with such spins to give its error."}, "notes": ["The couplings are from the energies of collinear orders, with the relaxed crystal held. 13 runs were made, in cells of up to 40 atoms. The k-meshes have 16 to 36 points.", "The Curie–Weiss temperature is much rougher than an ordering temperature, and can have the wrong sign where couplings compete.", "With the same couplings, quantum spins S would have mean-field and Curie–Weiss temperatures (S + 1)/S times as large as these classical ones.", "The remaining notes are on the crystal's structure and ground state.", "A partly filled 5f shell has several states in r²SCAN, and a calculation can end in one that is up to 0.1 eV per atom above the lowest, with another gap and another ranking of the magnetic orders.", "The ground state's moments on neptunium are the spins alone, without the orbital moments that spin–orbit coupling brings. The real moments on neptunium, and their order, may be quite different, or they may vanish.", "r²SCAN puts the filled 5f levels of neptunium too high and the empty ones too low, so the real gap may be much wider than r²SCAN's.", "r²SCAN+rVV10 can choose the wrong magnetic order, or give one to a crystal that really has none."], "caution": "Some of these results are doubtful; see the notes after them.", "values": {"neel_temperature_K": null}, "structure": {"cell": {"a": 7.124, "b": 7.414, "c": 12.494, "beta": 124.72}, "sites": [["Ba", "4e", 0.2665, 0.0625, 0.7496], ["Y", "2a", 0, 0, 0], ["Np", "2d", 0.5, 0, 0.5], ["S", "4e", 0.1723, 0.0157, 0.2549], ["S", "4e", 0.2473, 0.6976, 0.0415], ["S", "4e", 0.349, 0.2072, 0.0439]], "relaxed_in": "r²SCAN+rVV10", "starting_structure": "a calculated one from the Alexandria database"}, "ground_state": {"method": "r²SCAN+rVV10", "program": "dft", "energy_above_hull_meV_per_atom": 52, "magnetic_order": "antiferromagnetic"}, "notes_on_the_results": {"notes": ["The fit is too poor for any of the figures below to be given as a value. Such a misfit comes from couplings of more than two spins, from orbitals that are filled differently in different orders, or from longer couplings than could be fitted.", "They are fitted to E = −Σ J e·e over pairs of unit vectors, so a positive J favours parallel spins. There are 4 couplings, out to 7.4 Å, which take in those of longer bonds. Of the couplings, 3 are too small to tell from none, and taken as none. The fit misses the energies by 1.4 meV per spin, where those energies span 14 meV per spin. The spins are Np 2.0 μB, by the orders' net moments. Spin–orbit coupling is left out, and the functional describes the f moments of Np badly, so what follows may be far from the truth.", "The chief couplings in meV, each with the first atom's number of such neighbours and how their spins lie: Np–Np −6.18 (2 at 7.41 Å, opposed).", "All of one atom's couplings add up to: Np +12.4 meV. In such a sum each counts as positive where it favours this order. In the model, parallel spins lie 12 meV per spin above this order, with the structure held.", "In the model this order is stable against every small turn, so no spiral, canting or other order lies lower.", "In a classical Monte Carlo (UppASD) it orders at 1.2 K, against 48 K in mean field. Its couplings of over a twentieth of the strongest join the spins only into chains. The Monte Carlo's figure then rests on what little holds the order together, and on the shape of the sample that was simulated, so it isn't given as a value. Whether and where the real crystal orders would also depend on quantum fluctuations and on the anisotropy, which is left out. The Curie–Weiss temperature is −48 K for these classical spins.", "Magnons, by UppASD's linear spin-wave theory without anisotropy: their band is 12 meV wide, and long waves travel at 14 km/s in the fastest direction. The long waves' speed in the slowest direction couldn't be settled."]}, "run_times": {"this_property": ["r²SCAN+rVV10 single point, 13 runs (spin-polarised): from 85 s (20 atoms, 36 k-points) to 11 min (40 atoms, 16 k-points) on 16 vCPUs (Intel Xeon), summing to 77 min.", "UppASD, classical Heisenberg Monte Carlo temperature scan with the model's ground state and spin waves (4 spins and 4 couplings per cell, supercells of some thousands of spins): 28 s on 16 vCPUs (AMD EPYC).", "Together these used 21 vCPU-hours."]}}